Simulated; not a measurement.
{"formula": "MgMn(CO3)2", "space_group": "R-3", "property": "band gap", "method": {"name": "HSE06, without phonons or spin–orbit coupling", "program": "dft", "known_error": "We have no test on such salts of divalent manganese, and in our tests on ten ionic halides without moments, to which it gave 4 to 6 eV, HSE06 was 1.1 to 2.6 eV narrower than the measured band gap."}, "notes": ["Whether the gap is direct is judged in the zone of the magnetic cell, which is twice as large as the crystal's primitive cell and folds its bands.", "Excitations within a partly filled d shell can absorb light far below this gap.", "The remaining notes are on the crystal's structure and ground state.", "r²SCAN+U can choose the wrong magnetic order, or give one to a crystal that really has none."], "values": {"band_gap_eV": 5.65, "gap_type": "indirect", "least_direct_gap_eV": 5.73, "sizes_of_the_largest_moments_within_atomic_spheres_μB": {"Mn": 4.33}}, "structure": {"cell": {"a": 4.71, "c": 15.28}, "sites": [["Mg", "3a", 0, 0, 0], ["Mn", "3b", 0, 0, 0.5], ["C", "6c", 0, 0, 0.2529], ["O", "18f", 0.0135, 0.2793, 0.7474]], "relaxed_in": "r²SCAN+U (U = 1.7 eV on Mn)", "starting_structure": "a calculated one from the Materials Project"}, "ground_state": {"method": "r²SCAN+U", "program": "dft", "energy_above_hull_meV_per_atom": 0, "band_gap_eV": 4.51, "magnetic_order": "antiferromagnetic"}, "run_times": {"this_property": ["HSE06 single point with band energies (20 atoms, 30 k-points, bands at 8 k-points, spin-polarised): 32 s on 16 vCPUs (AMD EPYC)."]}}